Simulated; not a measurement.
{"formula": "LaPdCuAs2", "space_group": "I-4m2", "property": "plasma frequency and Fermi velocity", "method": {"name": "r²SCAN", "program": "The DFT code and BoltzTraP2 26.3.1", "known_error": "In our tests on 28 metals, its plasma frequencies missed the measured ones by 13% in the median and were mostly too high, most of all in the magnets Fe and FeSn, at 1.7 and 2.6 times the measured."}, "notes": ["BoltzTraP2 interpolated the bands from 1237 irreducible k-points. The sums over the Fermi surface are at 300 K, without spin–orbit coupling. The plasma frequency is Drude's, unscreened. All electrons are taken to have one mean free path λ, which isn't calculated. Correlations that make electrons heavier are left out."], "structure": {"cell": {"a": 4.165, "c": 11.073}, "sites": [["La", "2a", 0, 0, 0], ["Pd", "2c", 0, 0.5, 0.25], ["Cu", "2d", 0, 0.5, 0.75], ["As", "4e", 0, 0, 0.376]], "relaxed_in": "r²SCAN", "starting_structure": "a calculated one from the Alexandria database"}, "values": {"plasma_frequency_eV": 3.95, "rms_fermi_velocity_1e5_m_per_s": 4.76, "resistivity_times_mean_free_path_1e-16_ohm_m2": 16.2, "lowest_plasma_frequency_eV": 3.72, "highest_plasma_frequency_eV": 4.37, "resistivity_times_mean_free_path_along_best_axis_1e-16_ohm_m2": 12.9, "resistivity_times_mean_free_path_along_worst_axis_1e-16_ohm_m2": 18.6}, "ground_state": {"method": "r²SCAN", "program": "dft", "energy_above_hull_meV_per_atom": 58, "magnetic_order": "none"}, "notes_on_the_results": {"notes": ["The plasma frequency is 3.72 eV in the ab plane and 4.37 along c, with a root mean square of 3.95. On their own k-mesh, these sums have 0.51 states per eV and atom at the Fermi level.", "The resistivity times λ is 18.6 × 10⁻¹⁶ Ω m² in the ab plane and 12.9 along c, with a harmonic mean of 16.2."]}, "run_times": {"this_property": ["r²SCAN single point with band energies, 5 runs (5 atoms, 512 k-points): from 17 s (bands at 89 k-points) to 35 s (bands at 320 k-points) on 4 vCPUs (AMD EPYC), summing to 2.4 min.", "r²SCAN single point with band energies, 2 runs (5 atoms, 512 k-points): 18 s (bands at 525 k-points) and 21 s (bands at 1,237 k-points) on 16 vCPUs (AMD EPYC).", "BoltzTraP2, band interpolation and Boltzmann transport, 4 runs (5 atoms, 3 bands): from 6 s (525 irreducible k-points) to 11 s (1,237 irreducible k-points) on 4 vCPUs (Intel Xeon), summing to 32 s.", "Together these used 22 vCPU-minutes."]}}